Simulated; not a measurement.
{"formula": "Rb3La2PmSe6", "space_group": "C2/m", "property": "refractive index and optical absorption", "method": {"name": "r²SCAN+rVV10 by independent particles, moved to HSE06's gap, without excitons, local fields, phonons or spin–orbit coupling", "program": "our DFT code", "known_error": "We have no test with 4f electrons held in the core, and in our tests on 54 other crystals with direct gaps over 1.2 eV, it missed the refractive index measured below the gap by 3% on average."}, "notes": ["The 4f electrons of Pm are held in the core, so every transition from or to them is missing, and the real crystal can absorb light below these onsets. r²SCAN+rVV10 misplaces the f levels of La, so the transitions from or to them are unreliable.", "The onsets share the error of HSE06's gap. In our tests on six semiconductors with 4f electrons in the core, HSE06's gap was narrower than the measured one, mostly an edge of absorption, by 0.35 eV on average and by up to 0.6.", "Coordinates of k are in the reciprocal axes of the conventional cell.", "The remaining notes are on the crystal's structure and ground state.", "Pm is calculated as trivalent, with its 4f electrons held in the core, so their moment and levels are left out. Its PAW file is pslibrary's, regenerated with an added f projector that was set by agreement with VASP.", "The gap in r²SCAN+rVV10 is usually too narrow, but the 4f levels that are left out, above all Pr's and Tb's, can really lie inside a wide gap, and make the real one narrower still."], "structure": {"cell": {"a": 7.612, "b": 13.185, "c": 8.289, "beta": 107.83}, "sites": [["Rb", "2a", 0, 0, 0], ["Rb", "4g", 0, 0.3325, 0], ["La", "4h", 0, 0.1665, 0.5], ["Pm", "2d", 0, 0.5, 0.5], ["Se", "4i", 0.2405, 0, 0.7042], ["Se", "8j", 0.2317, 0.3362, 0.7039]], "relaxed_in": "r²SCAN+rVV10", "starting_structure": "a calculated one from the Alexandria database"}, "values": {"refractive_index_at_long_wavelengths": 2.24, "electronic_permittivity": 5.02, "refractive_index_at_589_nm": 2.39, "refractive_index_at_589_nm_by_polarisation": {"perpendicular to the ab plane": 2.28, "along b": 2.44, "along a": 2.44}, "birefringence_at_long_wavelengths": 0.118, "birefringence_at_589_nm": 0.16, "abbe_number": 11, "onset_of_direct_absorption_at_1_per_μm_eV": 3.3, "onset_above_band_gap_eV": 0.41, "onset_of_direct_absorption_at_10_per_μm_eV": 3.41, "direct_absorption_at_589_nm_per_μm": 0, "efficiency_of_an_ideal_solar_cell_0.5_μm_thick_by_direct_absorption_percent": 2.0}, "ground_state": {"method": "r²SCAN+rVV10", "program": "our DFT code", "energy_above_hull_meV_per_atom": 1, "magnetic_order_without_4f_moments": "none"}, "notes_on_the_results": {"notes": ["Every transition is moved up by 0.48 eV, which makes the least direct gap 3.17 eV, as in HSE06. The band gap in HSE06 is 2.89 eV, and without phonons nothing is absorbed between the two.", "The transition across r²SCAN+rVV10's least direct gap, at a point near k = (0.5, 0.39, −0.47), is forbidden or nearly so: its Kane energy 2|p|²/m is under 0.01 eV. The first transition at that point whose mean Kane energy is 1 eV or more lies 0.18 eV higher.", "The polarisations' onsets lie close together: their spread, from where one reaches 1 per μm to where all do, is 0.05 eV.", "Up to 10 eV, the mean ε₂, smoothed by 0.1 eV, has peaks of 6.3 at 4.0 eV, 5.7 at 4.5 eV, 8.1 at 6.7 eV and 2.8 at 9.4 eV.", "Sunlight (AM1.5G) offers 2.5 mA/cm² above the band gap of 2.89 eV, of which a film 500 nm thick on a mirror, with no reflection at its front, absorbs 0.8 by direct transitions. With only the radiative loss of a perfect absorber with that gap, a film's efficiency would be 2.0%."]}, "run_times": {"this_property": ["Our DFT code, HSE06 single point with band energies (12 atoms, 3×3×3 k-mesh, bands at 6 k-points): 3.5 min on 16 vCPUs (Intel Xeon).", "Our DFT code, r²SCAN+rVV10 single point with independent-particle optics (12 atoms, 45 k-points, 176 bands, k·p interpolation between the k-points): 3.0 min on 4 vCPUs (Intel Xeon).", "Our DFT code, r²SCAN+rVV10 single point with independent-particle optics (12 atoms, 45 k-points, 1 k-point for the optics, 58 empty bands): 61 s on 4 vCPUs (Intel Xeon).", "Together these used 71 vCPU-minutes."]}}